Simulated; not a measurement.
{"formula": "RhPd4", "space_group": "R-3m", "property": "magnetic moments under pressure", "method": {"name": "r²SCAN, from cells of slightly less and more volume with the shape and atoms relaxed, at 0 K", "program": "dft", "known_error": "In our tests of r²SCAN on three strongly magnetic metals, the net moment's fall with pressure was within 12% of the measured one in two of them, but three times too small in YFe₂, and in 29 crystals whose d ln m/d ln V was 1 or more, another meta-GGA found no magnetic order in half, and typically differed by a factor of two in the rest."}, "notes": ["The remaining notes are on the crystal's structure and ground state.", "r²SCAN can give a metal moments that are too large, or that the real one lacks, and can choose the wrong order."], "caution": "The crystal's structure or ground state is in some doubt; see the notes after the results.", "values": {"log_moment_slope_with_log_volume": 2.03, "hydrostatic_bulk_modulus_GPa": 188}, "structure": {"cell": {"a": 2.751, "c": 33.843}, "sites": [["Rh", "3a", 0, 0, 0], ["Pd", "6c", 0, 0, 0.2005], ["Pd", "6c", 0, 0, 0.3987]], "relaxed_in": "r²SCAN", "starting_structure": "a calculated one from the Alexandria database"}, "ground_state": {"method": "r²SCAN", "program": "dft", "energy_above_hull_meV_per_atom": 28, "magnetic_order": "ferromagnetic"}, "notes_on_the_results": {"notes": ["With 2% less and more volume (steps of 0.02 in ln V), and the shape and atoms relaxed, in the same magnetic order, the pressure changes by +3.93 and −3.59 GPa, which is a bulk modulus of 188 GPa. Each 1% of volume changes a by 0.33% and c by 0.33%.", "The integral of the spin density's size, which is 0.65 μB per atom, changes by −5.03% when squeezed and by +3.10% when stretched, so d ln m/d ln V is 2.03. The net moment changes by −0.144 and +0.085 μB per formula unit.", "The remaining notes are on the crystal's structure and ground state.", "The ground state leaves out spin–orbit coupling, which is strong on Rh, and can change or remove the moments, and with them the order and any gap."]}, "run_times": {"this_property": ["r²SCAN relaxation in a fixed cell, 5 runs (5 atoms, 1,568 k-points, spin-polarised): from 12 s to 20 s (both of those: 3 steps) on 16 vCPUs, summing to 76 s."]}}